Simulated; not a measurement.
{"formula": "Ca2TiNbO6", "space_group": "P2_1/m", "property": "relaxed structure and formation energy", "method": {"name": "r²SCAN+U (U = 1.4 eV on Ti)", "program": "dft", "known_error": "On oxides and halides with a U in our tests, it missed measured formation enthalpies by 0.03 eV per atom and volumes by 1% on average. Its competing phases and elements may have used any of our builds. Put on one zero, their energies agreed within 0.13 meV per atom in nine of ten, but about one magnetic run in fifty ended in another state."}, "notes": ["A learned potential took the relaxation's first steps, and DFT finished it. No distortion of lower symmetry was looked for, except any that an order of spins or orbitals brings, so the crystal may be unstable against one.", "The hull is built from a list of measured and predicted phases of these elements, in the same method. Most of those were relaxed by a learned potential and then loosely by DFT, which in a few left the potential's cell as it was.", "The energies of the metals with a U, and of O₂, F₂ and Cl₂, each have a shift that is fitted to measured formation enthalpies.", "A label such as Ca1 counts that element's sites, in the structure's order.", "The formation energy is relative to fcc Ca, Ti's fitted energy, bcc Nb and O₂'s fitted energy.", "Our list of phases has no other structure of this formula, so none was compared.", "Its gap is called direct or indirect in the zone of the magnetic cell, which is twice as large as the crystal's primitive cell and folds its bands.", "In our tests on six oxides and oxyhalides of Ti or V with one d electron, the gap in r²SCAN with a U was 0.1 to 0.7 eV too narrow in three, but about 0.8 too wide in the three whose measured gaps are only 0.1 to 0.2 eV.", "r²SCAN+U can choose the wrong magnetic order, or give one to a crystal that really has none.", "A U can give moments to a compound with one d electron that really has none, as it does the metal SrVO₃, and VO₂, whose ions really pair."], "caution": "Some of these results are doubtful; see the notes after them.", "structure": {"cell": {"a": 5.468, "b": 7.71, "c": 5.642, "beta": 90.23}, "sites": [["Ca", "2e", 0.014, 0.25, 0.4393], ["Ca", "2e", 0.4852, 0.25, 0.9535], ["Ti", "2a", 0, 0, 0], ["Nb", "2d", 0.5, 0, 0.5], ["O", "2e", 0.5978, 0.25, 0.5305], ["O", "2e", 0.9077, 0.25, 0.0247], ["O", "4f", 0.2112, 0.0489, 0.6985], ["O", "4f", 0.3037, 0.0509, 0.2135]], "relaxed_in": "r²SCAN+U (U = 1.4 eV on Ti)", "before_relaxation": {"source": "a calculated one from the Open Quantum Materials Database", "space_group": "P2_1/m", "cell": {"a": 5.419, "b": 7.748, "c": 5.586, "beta": 90.51}, "sites": [["Ca", "2e", 0.0119, 0.25, 0.4401], ["Ca", "2e", 0.4877, 0.25, 0.9531], ["Ti", "2a", 0, 0, 0], ["Nb", "2d", 0.5, 0, 0.5], ["O", "2e", 0.5919, 0.25, 0.5284], ["O", "2e", 0.9126, 0.25, 0.023], ["O", "4f", 0.2003, 0.0452, 0.7061], ["O", "4f", 0.296, 0.0485, 0.2037]]}}, "values": {"formation_energy_eV_per_atom": -3.32, "energy_above_hull_meV_per_atom": 12, "band_gap_eV": 0.43, "gap_is_direct": false, "least_direct_gap_eV": 0.51, "density_g_per_cm3": 4.43, "volume_Å3_per_atom": 11.89, "magnetic_order": "antiferromagnetic", "kind_of_order_is_decided_in_this_method": true, "net_moment_μB_per_formula_unit": 0.0, "dimensions_of_bonding": 3, "is_polar": false, "nearest_neighbours_Å": {"Nb–O": 1.98, "Ti–O": 2.0, "Ca–O": 2.34}, "neighbours": {"Ca1 and Ca2": "8 O at 2.34 to 2.76 Å [1 more O at 3.18 to 3.23 Å]", "Ti": "6 O (2 at 2.00, 2 at 2.08 and 2 at 2.09 Å) [TiO₆ octahedron]", "Nb": "6 O (4 at 1.98 and 2 at 2.01 Å) [NbO₆ octahedron]", "O1": "2 Nb at 2.01 Å (148° apart) and 2 Ca at 2.34 and 2.47 Å", "O2": "2 Ti at 2.00 Å (150° apart) and 2 Ca at 2.34 and 2.41 Å", "O3 and O4": "1 Nb at 1.98 Å, 1 Ti at 2.08 to 2.09 Å (Nb–O–Ti 150 to 151°) and 3 Ca at 2.35 to 2.76 Å"}, "shortest_distances_of_other_pairs_Å": {"Ca–Ti": 3.14, "Ca–Nb": 3.2, "Ca–Ca": 3.77, "Ti–Ti": 3.85, "Nb–Nb": 3.85, "Ti–Nb": 3.92}, "lowest_mixture_of_other_formulas": [{"formula": "CaTiO3", "space_group": "Pnma", "share_of_atoms": 0.5, "formation_energy_eV_per_atom": -3.455, "structure_is_from": "the Materials Project"}, {"formula": "Ca4Nb2O9", "space_group": "P2_1/c", "share_of_atoms": 0.188, "formation_energy_eV_per_atom": -3.332, "structure_is_from": "the Materials Project"}, {"formula": "CaNb2O4", "space_group": "Pbcm", "share_of_atoms": 0.175, "formation_energy_eV_per_atom": -3.012, "structure_is_from": "the Materials Project"}, {"formula": "Ca2Nb2O7", "space_group": "P2_1", "share_of_atoms": 0.138, "formation_energy_eV_per_atom": -3.294, "structure_is_from": "the Materials Project"}], "energy_above_that_mixture_meV_per_atom": 12}, "notes_on_the_results": {"notes": ["Through its 8 O, Ca1 shares faces with 2 Ti, edges with 4 Ca and 4 Nb, and corners with 6 Ca and 2 Ti. Through its 8 O, Ca2 shares faces with 2 Nb, edges with 4 Ca and 4 Ti, and corners with 6 Ca and 2 Nb. Through its 6 O, Ti shares faces with 2 Ca, edges with 4 Ca, and corners with 2 Ca, 2 Ti (Ti–O–Ti 150°) and 4 Nb. Through its 6 O, Nb shares faces with 2 Ca, edges with 4 Ca, and corners with 2 Ca, 4 Ti and 2 Nb (Nb–O–Nb 148°).", "Occupations of the d shells' natural orbitals, out of 1 for each spin, with U = 1.4 eV on Ti: Ti, majority 0.91, 0.25, 0.20, 0.13, 0.12 and minority 0.23, 0.19, 0.11 × 2, 0.08.", "The electrons with a U may settle in several states, and this is the lowest that a search found in this cell."]}, "run_times": {"relaxation_and_ground_state": ["The learned potential PET-MAD, first guess at the structure, which DFT may not use (20 atoms): 15 s on 4 vCPUs (AMD EPYC).", "r²SCAN+U single point, 5 runs: from 17 s (20 atoms, 72 k-points, light settings) to 76 s (40 atoms, 12 k-points, spin-polarised, light settings) on 4 vCPUs (AMD EPYC), summing to 3.5 min.", "r²SCAN+U single point, 18 runs: from 15 s (20 atoms, 72 k-points, spin-polarised, light settings) to 2.7 min (40 atoms, 36 k-points, spin-polarised, light settings) on 16 vCPUs, summing to 13 min.", "r²SCAN+U search for the lowest filling of the orbitals, 2 runs (spin-polarised, light settings): 29 s (40 atoms, 6 k-points) and 3.6 min (20 atoms, 12 k-points) on 4 vCPUs (AMD EPYC).", "r²SCAN+U relaxation, 3 runs (20 atoms): from 18 s (72 k-points, 7 steps) to 84 s (168 k-points, spin-polarised, 11 steps) on 16 vCPUs (AMD EPYC), summing to 2.1 min.", "r²SCAN+U single point (40 atoms, 48 k-points, spin-polarised, light settings): 32 s on 16 vCPUs (AMD EPYC).", "r²SCAN+U single point with band energies, 2 runs (40 atoms, 105 k-points, spin-polarised): 79 s (bands at 38 k-points) and 1.7 min (bands at 95 k-points) on 16 vCPUs (AMD EPYC).", "Together these used 5.6 vCPU-hours."]}}